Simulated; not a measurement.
{"formula": "TbPO4", "space_group": "I4_1/amd", "property": "the electronic and static permittivities, Born charges and optical vibrations at Γ", "method": {"name": "a repeat of the dielectric response, starting from the crystal as relaxed in r²SCAN", "program": "VASP 6.6.1", "run_in": "r²SCAN", "the_first_calculation_was_run_in": "r²SCAN", "as_run": ["VASP calculated the response to a field from finite fields, and the vibrations at Γ from displacements in r²SCAN, for the crystal as our DFT code relaxed it."], "by_quantity": ["birefringence: r²SCAN, of the electrons alone, at long wavelengths; in size", "refractive index: r²SCAN, of the electrons alone, at long wavelengths"], "the_first_calculation_in_general": "Perturbation theory gives the electronic permittivity and, except in most magnets, the Born charges. Where it can't take the ground state's functional, another stands in. Harmonic vibrations give the ions' part. Against measurements, r²SCAN's electronic permittivity was typically 5% off (HSE06's 2%), at worst 31% high or 66% low, and the top frequency 3%. Across 120 crystals, r²SCAN's static permittivity was typically 4% off below 20, and 21% above. Our DFT code gives the electrons' response and force constants. A repeat uses VASP. Our own scripts take slopes where runs give only forces or Berry phases, impose symmetry and sum rules, find the modes, and apply Gonze and Lee's formulas.", "caveats": ["VASP's response to a field is on a fixed k-mesh, and unlike our DFT code's has no test of its own error.", "Our PAW files hold the 4f electrons of Tb in the core, as those of a trivalent ion, so its 4f moments and levels are left out unless a method treats that shell by name."]}, "notes": ["VASP calculated the response to a field from finite fields, and the vibrations at Γ from displacements in r²SCAN, for the crystal as our DFT code relaxed it.", "VASP's response to a field is on a fixed k-mesh, and unlike our DFT code's has no test of its own error. We set its finite fields up to 2.5 times as strong as those from which VASP warns of tunnelling.", "The f projector that our DFT code uses for Tb was set by agreement with VASP, so the two codes aren't wholly independent here."], "values": {"electronic_permittivity": 3.14, "static_permittivity": 8.7, "refractive_index": 1.771, "birefringence": 0.102, "lowest_optical_vibration_at_Γ_in_cm⁻¹": 117, "highest_vibration_at_Γ_without_the_longitudinal_shift_in_cm⁻¹": 1052, "highest_vibration_at_Γ_with_the_longitudinal_shift_in_cm⁻¹": 1179}, "structure": {"origin_choice": 2, "cell": {"a": 6.926, "c": 6.043}, "sites": [["Tb", "4a", 0, 0.75, 0.125], ["P", "4b", 0, 0.25, 0.375], ["O", "16h", 0, 0.0758, 0.2163]], "relaxed_in": "r²SCAN", "starting_structure": "a measured one from the Crystallography Open Database"}, "notes_on_the_results": {"notes": ["Electronic permittivity ε∞, with the ions held: 3.02 in the plane of a and b and 3.38 along c, with a mean of 3.14. Well below the gap and above the vibrations, the mean gives a refractive index of 1.771, and the birefringence is 0.102, with the higher index for a field along c.", "Born charges in e, as means over directions: Tb +3.97, P +3.74 (principal values +3.40, +3.40 and +4.44), O −1.93 (principal values −2.93, −1.82 and −1.04).", "Static permittivity, with the ions free and the cell held: 8.35 in the plane of a and b and 9.33 along c, with a mean of 8.67. Of the 5.54 that the ions add to the mean, 2.71 comes from the vibration at 195 cm⁻¹ (kinetic energy 48% O, 35% Tb and 16% P), 1.60 from that at 268 cm⁻¹ (54% O, 36% Tb and 10% P) and 0.52 from that at 985 cm⁻¹ (59% O and 41% P). The polar vibrations' mean frequency, weighted by what each adds and taken over inverse squares, is 239 cm⁻¹.", "Optical vibrations at Γ, without the longitudinal shift, run from 117 to 1052 cm⁻¹, and number 33. The lowest one's kinetic energy is 100% O, and the highest one's 60% O and 40% P. With the field that a long polar wave brings, the highest frequency in any direction is 1179 cm⁻¹, and that vibration's kinetic energy is 53% O and 47% P."]}, "run_times": {"this_calculation": ["VASP, r²SCAN finite-field permittivity and Born charges with their ground state (12 atoms, 4×4×4 k-mesh): 27 min on 16 vCPUs (AMD EPYC).", "VASP, r²SCAN forces in one displaced cell for Γ phonons, 8 runs (12 atoms, 4×4×4 k-mesh): 46 to 73 s each on 16 vCPUs, summing to 7.8 min.", "Together these used 9.2 vCPU-hours."]}}